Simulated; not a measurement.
{"formula": "WFe4Zn", "space_group": "F-43m", "property": "plasma frequency and Fermi velocity", "method": {"name": "r²SCAN", "program": "The DFT code and BoltzTraP2 26.3.1", "known_error": "In our tests on 28 metals, its plasma frequencies missed the measured ones by 13% in the median and were mostly too high, most of all in the magnets Fe and FeSn, at 1.7 and 2.6 times the measured."}, "notes": ["BoltzTraP2 interpolated the bands from 104 irreducible k-points. The sums over the Fermi surface are at 300 K, without spin–orbit coupling. The plasma frequency is Drude's, unscreened. All electrons are taken to have one mean free path λ, which isn't calculated. Correlations that make electrons heavier are left out.", "These are the figures of the magnetic order that is given, and can change much with that order.", "The remaining notes are on the crystal's structure and ground state.", "r²SCAN puts the magnetic metals Cr, Fe and Co too low in energy beside many of their compounds, so one that has been made can seem unstable, most of all where that element is among its competing phases.", "The magnetic orders were compared without spin–orbit coupling, which is strong on W, and can change which is lowest.", "r²SCAN can give a metal moments that are too large, or that the real one lacks, and can choose the wrong order."], "structure": {"cell": {"a": 6.692}, "sites": [["W", "4a", 0, 0, 0], ["Fe", "16e", 0.6246, 0.6246, 0.6246], ["Zn", "4c", 0.25, 0.25, 0.25]], "relaxed_in": "r²SCAN", "starting_structure": "a calculated one from the Alexandria database"}, "values": {"plasma_frequency_eV": 3.01, "rms_fermi_velocity_1e5_m_per_s": 2.86, "resistivity_times_mean_free_path_1e-16_ohm_m2": 17.2, "spin_polarisation_of_current_percent": 2}, "ground_state": {"method": "r²SCAN", "program": "dft", "energy_above_hull_meV_per_atom": 194, "magnetic_order": "ferrimagnetic"}, "notes_on_the_results": {"notes": ["The mean plasma frequency is 2.16 eV for the majority spin and 2.10 eV for the minority spin, which add in squares. In these sums the two spins have 0.33 and 0.19 states per eV and atom, with root-mean-square velocities of 2.58 and 3.29 × 10⁵ m/s. With one relaxation time, the current's spin polarisation is 2%, in favour of the majority spin."]}, "run_times": {"this_property": ["r²SCAN single point with band energies, 2 runs (6 atoms, 11×11×11 k-mesh, spin-polarised): 32 s (bands at 45 k-points) and 44 s (bands at 104 k-points) on 4 vCPUs (Intel Xeon).", "r²SCAN single point with band energies (6 atoms, 11×11×11 k-mesh, bands at 320 k-points, spin-polarised): 18 s on 16 vCPUs (AMD EPYC).", "BoltzTraP2, band interpolation and Boltzmann transport, 2 runs (6 atoms): 7 s (8 bands, 45 irreducible k-points) and 7 s (9 bands, 104 irreducible k-points) on 4 vCPUs (Intel Xeon).", "Together these used 11 vCPU-minutes."]}}